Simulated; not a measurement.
{"formula": "Ba6Sc2Ti4O17", "space_group": "P6_3/mmc", "property": "relaxed structure and formation energy", "method": {"name": "r²SCAN", "program": "dft", "known_error": "On oxides and halides in our tests, it missed measured formation enthalpies by 0.07 eV per atom and volumes by 1% on average. Its competing phases and elements may have used any of our builds. Put on one zero, their energies agreed within 0.13 meV per atom in nine of ten, but about one magnetic run in fifty ended in another state."}, "notes": ["A learned potential took the relaxation's first steps, and DFT finished it. No distortion of lower symmetry was looked for, except any that an order of spins or orbitals brings, so the crystal may be unstable against one.", "The hull is built from a list of measured and predicted phases of these elements, in the same method. Most of those were relaxed by a learned potential and then loosely by DFT, which in a few left the potential's cell as it was.", "In our tests the cohesive energies of 22 transition metals missed by 0.4 eV per atom on average, and a compound carries its elements' errors in proportion.", "A label such as Ba1 counts that element's sites, in the structure's order.", "The formation energy is relative to bcc Ba, hcp Sc (ferromagnetic in r²SCAN, unlike the real metal; the moments lower that metal by about 40 meV per Sc atom), ω-Ti (lower in r²SCAN than its usual form) and O₂ molecules.", "Our list of phases has no other structure of this formula, so none was compared.", "In a wide-gap oxide of Ti, V, Nb, Ta, Mo or W, the gap in r²SCAN is typically 0 to 15% below the measured edge of absorption, by our tests."], "structure": {"cell": {"a": 5.827, "c": 29.142}, "sites": [["Ba", "2a", 0, 0, 0], ["Ba", "2b", 0, 0, 0.25], ["Ba", "4f", "1/3", "2/3", 0.09], ["Ba", "4f", "1/3", "2/3", 0.681], ["Sc", "4e", 0, 0, 0.1281], ["Ti", "4f", "1/3", "2/3", 0.2033], ["Ti", "4f", "1/3", "2/3", 0.5577], ["O", "4f", "1/3", "2/3", 0.0027], ["O", "6h", 0.4823, 0.9646, 0.25], ["O", "12k", 0.165, 0.33, 0.5811], ["O", "12k", 0.171, 0.342, 0.1682]], "relaxed_in": "r²SCAN", "before_relaxation": {"source": "a guess, made by putting other elements into another crystal's structure, and relaxing or resizing it with learned potentials", "space_group": "P6_3/mmc", "cell": {"a": 5.833, "c": 29.108}, "sites": [["Ba", "2a", 0, 0, 0], ["Ba", "2b", 0, 0, 0.25], ["Ba", "4f", "1/3", "2/3", 0.0902], ["Ba", "4f", "1/3", "2/3", 0.681], ["Sc", "4e", 0, 0, 0.1283], ["Ti", "4f", "1/3", "2/3", 0.2035], ["Ti", "4f", "1/3", "2/3", 0.5578], ["O", "4f", "1/3", "2/3", 0.0028], ["O", "6h", 0.482, 0.964, 0.25], ["O", "12k", 0.1653, 0.3306, 0.5813], ["O", "12k", 0.1711, 0.3422, 0.1684]]}}, "values": {"formation_energy_eV_per_atom": -3.45, "energy_above_hull_meV_per_atom": 0, "cohesive_energy_eV_per_atom": 6.46, "band_gap_eV": 3.08, "gap_is_direct": true, "least_direct_gap_eV": 3.08, "density_g_per_cm3": 5.34, "volume_Å3_per_atom": 14.77, "magnetic_order": "none", "dimensions_of_bonding": 3, "is_polar": false, "nearest_neighbours_Å": {"Ti–O": 1.76, "Sc–O": 2.09, "Ba–O": 2.54}, "neighbours": {"Ba1": "12 O (6 at 2.89 and 6 at 3.37 Å)", "Ba2": "12 O (6 at 2.92 and 6 at 2.94 Å) [BaO₁₂ anticuboctahedron]", "Ba3": "10 O (1 at 2.54, 3 at 2.81 and 6 at 2.93 Å)", "Ba4": "12 O (3 at 2.74, 6 at 2.94 and 3 at 3.37 Å) [BaO₁₂ cuboctahedron]", "Sc": "6 O (3 at 2.09 and 3 at 2.16 Å) [ScO₆ octahedron, angles 84 to 92°]", "Ti1": "6 O (3 at 1.93 and 3 at 2.03 Å) [TiO₆ octahedron, angles 80 to 95°]", "Ti2": "4 O (1 at 1.76 and 3 at 1.83 Å) [TiO₄ tetrahedron]", "O1": "1 Ti at 1.76 Å and 4 Ba (1 at 2.54 and 3 at 3.37 Å)", "O2": "2 Ti at 2.03 Å (84° apart) and 4 Ba (2 at 2.74 and 2 at 2.92 Å)", "O3": "1 Ti at 1.83 Å, 1 Sc at 2.16 Å (Ti–O–Sc 162°) and 4 Ba (1 at 2.89, 2 at 2.93 and 1 at 3.37 Å)", "O4": "1 Ti at 1.93 Å, 1 Sc at 2.09 Å (Ti–O–Sc 178°) and 4 Ba (1 at 2.81 and 3 at 2.94 Å)"}, "shortest_distances_of_other_pairs_Å": {"Ti–Ti": 2.72, "Ba–Ti": 3.3, "Ba–Sc": 3.54, "Ba–Ba": 3.92, "Sc–Ti": 3.94}, "lowest_mixture_of_other_formulas": [{"formula": "Ba2TiO4", "space_group": "P2_1/c", "share_of_atoms": 0.483, "formation_energy_eV_per_atom": -3.286, "structure_is_from": "the Materials Project"}, {"formula": "BaTiO3", "space_group": "R3m", "share_of_atoms": 0.345, "formation_energy_eV_per_atom": -3.408, "structure_is_from": "the Materials Project"}, {"formula": "Sc2O3", "space_group": "Ia-3", "share_of_atoms": 0.172, "formation_energy_eV_per_atom": -3.857, "structure_is_from": "the Materials Project"}], "energy_above_that_mixture_meV_per_atom": -23}, "notes_on_the_results": {"notes": ["Through its 10 to 12 O, each Ba shares faces with 6 to 7 Ba, 2 to 3 Sc and 0 to 6 Ti, edges with 0 to 6 Ba and 0 to 6 Ti, and corners with 6 to 12 Ba and 0 to 3 Ti. Through its 6 O, Sc shares faces with 8 Ba, and corners with 6 Ti. Through its 6 O, Ti1 shares faces with 7 Ba and 1 Ti, and corners with 3 Ba and 3 Sc. Through its 4 O, Ti2 shares a face with 1 Ba, edges with 6 Ba, and corners with 1 Ba and 3 Sc.", "The relaxed crystal is itself among the listed phases, one built by analogy with a form of Ba₆Y₂Ti₄O₁₇.", "No moments survive from a start with parallel spins.", "The band gap is direct, at Γ."]}, "run_times": {"relaxation_and_ground_state": ["The learned potential PET-MAD, first guess at the structure, which DFT may not use (58 atoms): 20 s on 4 vCPUs (AMD EPYC).", "r²SCAN single point, 2 runs (58 atoms): 20 s (16 k-points, spin-polarised) and 31 s (98 k-points) on 16 vCPUs (Intel Xeon).", "r²SCAN relaxation (58 atoms, 16 k-points, 6 steps): 20 s on 16 vCPUs (Intel Xeon).", "r²SCAN single point with band energies, 2 runs (58 atoms, 16 k-points): 13 s (bands at 3 k-points) and 33 s (bands at 26 k-points) on 16 vCPUs (Intel Xeon).", "Together these used 33 vCPU-minutes."]}}